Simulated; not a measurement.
{"formula": "Mo3FePtN", "space_group": "P2_13", "property": "magnetocrystalline anisotropy and orbital moments", "method": {"name": "r²SCAN with spin–orbit coupling, by second variation with a local stand-in for r²SCAN's exchange–correlation kernel in the spins' response", "program": "dft", "known_error": "We haven't tested its orbital moments against measurements."}, "notes": ["Orbital moments are means over a site's atoms, within atomic spheres, in second variation, and positive where parallel to the atom's spin.", "The finest k-mesh has 128 points, with 172 empty bands and a smearing of 0.1 eV.", "The remaining notes are on the crystal's structure and ground state.", "r²SCAN can give a metal moments that are too large, or that the real one lacks, and can choose the wrong order."], "structure": {"cell": {"a": 6.785}, "sites": [["Mo", "12b", 0.0385, 0.127, 0.8007], ["Fe", "4a", 0.18, 0.18, 0.18], ["Pt", "4a", 0.5656, 0.5656, 0.5656], ["N", "4a", 0.8738, 0.8738, 0.8738]], "relaxed_in": "r²SCAN", "starting_structure": "a calculated one from the Materials Project"}, "values": {"anisotropy_constant_MJ_per_m3": null, "spin_magnetisation_T": 0.4, "orbital_moments_μB": {"spins along a": {"Mo": -0.002, "Fe": 0.057, "Pt": 0.015}}}, "ground_state": {"method": "r²SCAN", "program": "dft", "energy_above_hull_meV_per_atom": 0, "magnetic_order": "ferromagnetic"}, "notes_on_the_results": {"notes": ["Spin–orbit coupling is added to the collinear state by second variation. In r²SCAN the spin moments within atomic spheres are Mo −0.07, Fe 2.94, Pt 0.09 μB.", "The crystal and its order are cubic, so to second order in the coupling no direction is favoured. The fourth-order constant that is left isn't calculated. In a metal it is usually some hundredths of a MJ/m³, but can be much more where an atom has a large orbital moment."]}, "run_times": {"this_property": ["r²SCAN single point with force-theorem magnetic anisotropy (24 atoms, 128 k-points, spin-polarised): 3.5 min on 16 vCPUs (Intel Xeon)."]}}